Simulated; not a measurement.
{"formula": "Y3AmV4O16", "space_group": "C222", "property": "relaxed structure and formation energy", "method": {"name": "r²SCAN", "program": "dft", "known_error": "On compounds of Pa to Cm in our tests, with or without rVV10, it missed over 50 measured formation enthalpies by 0.07 to 0.08 eV per atom and 147 volumes by 2.2% on average."}, "notes": ["DFT took every step of the relaxation. No distortion of lower symmetry was looked for, except any that an order of spins or orbitals brings, so the crystal may be unstable against one.", "The values with spin–orbit coupling rest on a further run, with no atom moved and the spins started along c. All the others leave it out. With Pa to Cm we haven't tested the coupling's effect on the formation energy against measurement, and it can differ much between functionals and between programs.", "The hull is built from a list of measured and predicted phases of these elements, in the same method. Most of those were relaxed by a learned potential and then loosely by DFT, which in a few left the potential's cell as it was.", "In our tests the cohesive energies of 22 transition metals missed by 0.4 eV per atom on average, and a compound carries its elements' errors in proportion.", "In our tests the cohesive energies of Th to Cm missed by up to 1 eV per atom.", "The density takes Am's mass number as 243.", "A label such as Y1 counts that element's sites, in the structure's order.", "Our list of phases has no other structure of this formula, so none was compared.", "Nearly all the compounds of Am from which the hull is built are copies of like elements' compounds, so a missing competing phase is likelier than usual.", "A partly filled 5f shell has several states in r²SCAN, and a calculation can end in one that is up to 0.1 eV per atom above the lowest, with another gap and another ranking of the magnetic orders. In our tests against measurement, r²SCAN bound trivalent americium too weakly, by about 0.8 eV for each Am atom, and tetravalent by 0.4. So it can make americium divalent where it really isn't.", "The moments on americium are the spins alone, without the orbital moment. In trivalent americium, the usual kind, the orbital moment cancels the spin, so americium may really have no moment.", "Americium has no stable isotope, so this crystal is radioactive.", "With spin–orbit coupling a gap in r²SCAN is usually too narrow, so it needn't be nearer the real one than the gap without.", "r²SCAN can choose the wrong magnetic order, or give one to a crystal that really has none."], "caution": "Some of these results are doubtful; see the notes after them.", "values": {"formation_energy_eV_per_atom": -3.221, "energy_above_hull_meV_per_atom": 2, "cohesive_energy_eV_per_atom": 6.5, "band_gap_eV": 0.68, "density_g_per_cm3": 4.95, "volume_Å3_per_atom": 13.54, "magnetic_order": "ferromagnetic", "kind_of_order_is_decided_in_this_method": false, "net_moment_μB_per_formula_unit": 6.0, "formation_energy_with_spin_orbit_eV_per_atom": -3.228, "band_gap_with_spin_orbit_eV": 0.55, "dimensions_of_bonding": 3, "is_polar": false, "nearest_neighbours_Å": {"V–O": 1.71, "Y–O": 2.29, "Am–O": 2.37}, "neighbours": {"Y1 and Y2": "8 O at 2.29 to 2.45 Å", "Am": "8 O (4 at 2.37 and 4 at 2.48 Å)", "V1, V2 and V3": "4 O at 1.71 Å [VO₄ tetrahedron, angles 100 to 115°]", "O1 and O3": "1 V at 1.71 Å, 1 Am at 2.37 to 2.48 Å and 1 Y at 2.33 to 2.42 Å", "O2 and O4": "1 V at 1.71 Å and 2 Y at 2.29 to 2.45 Å"}, "shortest_distances_of_other_pairs_Å": {"Y–V": 3.16, "Am–V": 3.16, "V–V": 3.89, "Y–Y": 3.9, "Y–Am": 3.94}, "lowest_mixture_of_other_formulas": [{"formula": "YVO4", "space_group": "I4_1/amd", "share_of_atoms": 0.75, "formation_energy_eV_per_atom": -3.294, "structure_is_from": "the Materials Project"}, {"formula": "AmVO4", "space_group": "Fddd", "share_of_atoms": 0.25, "formation_energy_eV_per_atom": -3.009, "structure_is_by_analogy": true}], "energy_above_that_mixture_meV_per_atom": 2}, "structure": {"cell": {"a": 6.317, "b": 10.115, "c": 10.171}, "sites": [["Y", "2a", 0, 0, 0], ["Y", "4k", 0.25, 0.25, 0.2475], ["Am", "2c", 0.5, 0, 0.5], ["V", "2b", 0, 0.5, 0], ["V", "2d", 0, 0, 0.5], ["V", "4k", 0.25, 0.25, 0.7551], ["O", "8l", 0.0749, 0.3405, 0.6641], ["O", "8l", 0.0764, 0.1577, 0.8452], ["O", "8l", 0.1689, 0.094, 0.4078], ["O", "8l", 0.1729, 0.4083, 0.0915]], "relaxed_in": "r²SCAN", "before_relaxation": {"source": "a guess, made by putting other elements into another crystal's structure, with its cell estimated from like compounds, by learned potentials and a fit to DFT's volumes", "space_group": "C222", "cell": {"a": 6.338, "b": 10.17, "c": 10.176}, "sites": [["Y", "2a", 0, 0, 0], ["Y", "4k", 0.25, 0.25, 0.2465], ["Am", "2c", 0.5, 0, 0.5], ["V", "2b", 0, 0.5, 0], ["V", "2d", 0, 0, 0.5], ["V", "4k", 0.25, 0.25, 0.7568], ["O", "8l", 0.0741, 0.34, 0.6652], ["O", "8l", 0.0753, 0.1579, 0.8468], ["O", "8l", 0.1701, 0.0932, 0.4072], ["O", "8l", 0.174, 0.4084, 0.0918]]}}, "notes_on_the_results": {"notes": ["The lowest orders that were compared lie within 1 meV per magnetic atom of each other, so in this method the crystal would order only below about 10 K, if at all, unless other pairs of spins couple more strongly.", "Through its 8 O, Y1 shares edges with 4 Y and 2 V, and corners with 4 V. Through its 8 O, Y2 shares edges with 2 Y, 2 Am and 2 V, and corners with 4 V. Through its 8 O, Am shares edges with 4 Y and 2 V, and corners with 4 V. Through its 4 O, V1 shares edges with 2 Y, and corners with 4 Y. Through its 4 O, V2 shares edges with 2 Am, and corners with 4 Y. Through its 4 O, V3 shares edges with 2 Y, and corners with 2 Y and 2 Am.", "The formation energy is relative to hcp Y (ferromagnetic in r²SCAN, unlike the real metal; the moments lower that metal by about 40 meV per Y atom), distorted double hcp Am (antiferromagnetic in r²SCAN, unlike the real metal), bcc V and O₂ molecules.", "The relaxed crystal is itself among the listed phases, one built by analogy with a form of GdY₃V₄O₁₆.", "The magnetic order is undecided, since the lowest states are too close to rank with confidence.", "Whether the band gap is direct is left open, since the calculated cell is nearly 2 copies of a smaller one, whose bands it folds together. r²SCAN puts the filled 5f levels of americium too high and the empty ones too low, so the real gap may be much wider than r²SCAN's, as it was by 1.5 to 2 eV in our tests of three dioxides.", "Spin–orbit coupling changes the gap by at most a third, and on average narrows the direct gaps by under a third of the least one, so the bands are taken not to be inverted by it."]}, "run_times": {"relaxation_and_ground_state": ["r²SCAN single point (24 atoms, 32 k-points, spin-polarised): 99 s on 4 vCPUs (Intel Xeon).", "r²SCAN single point, 15 runs (spin-polarised): from 23 s (24 atoms, 90 k-points, light settings) to 3.3 min (48 atoms, 72 k-points) on 16 vCPUs, summing to 16 min.", "r²SCAN relaxation (24 atoms, 75 k-points, spin-polarised, 5 steps): 53 s on 16 vCPUs (AMD EPYC).", "r²SCAN single point with band energies, 3 runs (24 atoms, spin-polarised): from 71 s (48 k-points, bands at 17 k-points) to 2.1 min (144 k-points, bands at 95 k-points) on 16 vCPUs (Intel Xeon), summing to 4.5 min.", "r²SCAN+SOC single point with band energies, 2 runs (24 atoms, 48 k-points): 4.9 min (bands at 17 k-points) and 11 min (with a search for the band edges over many further k-points) on 16 vCPUs.", "Together these used 10 vCPU-hours."]}}